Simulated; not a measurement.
{"material": "amorphous Hf₆₂La₃₀Ta₈ oxide", "nominal_atomic_percent": {"Hf": 21.45, "La": 10.38, "O": 65.4, "Ta": 2.77}, "how_its_cells_were_made": "The learned potential PET-MAD-S 1.6 cooled 6 melts of about 102 atoms (starting temperature 4400 to 4500 K) at 97 to 99 K/ps, with its pressure corrected to DFT's, to 45% of their starting temperature, and then to 300 K in a few ps. VASP, in r²SCAN+rVV10 without spin, then relaxed each glass's atoms and volume at 0 K. Springs kept the hot anions from pairing. So fast a quench leaves more disorder than a real glass has, and the composition may really crystallise or unmix.", "cell": "Number 3 of 6. One cell's values scatter about the glass's.", "atoms_in_the_cell": {"Hf": 22, "La": 10, "O": 64, "Ta": 2}, "structure": {"method": "A learned potential's quench, last relaxed in r²SCAN+rVV10 by our DFT code.", "cubic_cell_side_angstrom": 11.145, "positions_angstrom": {"Hf": [[3.89, 4.76, 6.15], [2.98, 6.41, 3.27], [10.65, 4.89, 4.11], [4.14, 0.83, 5.59], [5.49, 8.2, 0.9], [11.06, 2.07, 2.65], [10.59, 2.09, 8.65], [6.11, 0.12, 1.78], [8.15, 2.57, 0.57], [2.18, 7.54, 10.98], [6.45, 3.74, 8.55], [9.09, 4.95, 7.1], [1.68, 10.43, 8.07], [4.1, 8.33, 5.93], [8.14, 9.86, 10.74], [0.44, 1.3, 5.67], [10.59, 7.63, 9.35], [9.59, 10.38, 7.42], [6.62, 9.96, 5.15], [8.88, 7.62, 5.14], [1.25, 4.85, 8.12], [2.89, 2.08, 8.77]], "La": [[9.19, 6.18, 1.01], [8.01, 2.06, 5.17], [6.59, 5.97, 3.27], [9.46, 10.26, 2.92], [0.75, 10.92, 0.17], [1.55, 4.21, 0.46], [0.84, 7.82, 5.79], [2.71, 10.24, 3.01], [5.68, 10.93, 8.71], [6.72, 7.23, 8.58]], "O": [[4.72, 7.14, 2.5], [7.81, 5.2, 8.87], [4.67, 0.76, 0.22], [0.53, 0.02, 2.57], [3.39, 3.27, 10.37], [8.13, 4.29, 1.46], [5.08, 2.11, 8.94], [3.74, 4.62, 3.92], [10.83, 11.13, 9.02], [2.68, 8.86, 7.16], [2.22, 0.67, 4.94], [7.26, 9.58, 1.43], [4.54, 10.02, 4.87], [6.23, 9.09, 10.17], [6.5, 3.43, 10.59], [7.76, 3.19, 7.24], [10.59, 5.9, 8.41], [6.15, 0.53, 6.26], [5.77, 8.91, 6.97], [1.13, 6.04, 4.01], [1.16, 8.84, 9.47], [2.41, 0.31, 9.69], [2.35, 6.23, 1.43], [9.31, 1.56, 1.86], [10.05, 1.0, 4.34], [2.8, 3.57, 7.43], [9.07, 4.06, 5.17], [1.06, 3.12, 9.43], [10.3, 6.17, 5.8], [0.39, 10.4, 6.44], [7.89, 6.59, 6.62], [6.97, 6.88, 1.12], [7.33, 0.61, 0.05], [0.52, 3.02, 4.45], [1.25, 1.41, 7.56], [9.03, 6.32, 3.48], [3.58, 0.36, 7.45], [5.25, 5.01, 7.64], [8.49, 9.78, 5.81], [0.05, 6.87, 11.12], [8.73, 7.91, 10.0], [6.43, 3.65, 3.92], [4.01, 3.51, 1.63], [9.74, 1.24, 6.91], [10.76, 3.66, 7.34], [4.73, 9.85, 1.87], [7.1, 8.17, 4.27], [7.14, 0.05, 3.62], [10.82, 4.17, 2.2], [8.06, 10.48, 8.72], [2.24, 5.9, 6.65], [9.37, 2.61, 10.12], [4.5, 1.1, 3.41], [2.0, 9.13, 1.05], [4.64, 6.52, 5.36], [10.15, 8.44, 7.51], [9.86, 9.85, 0.57], [2.72, 8.2, 4.31], [10.39, 8.62, 4.28], [1.96, 5.82, 9.67], [4.14, 7.57, 10.72], [4.43, 2.8, 5.4], [1.15, 2.04, 1.1], [6.17, 2.26, 1.77]], "Ta": [[4.91, 2.58, 0.11], [4.81, 3.0, 3.34]]}}, "density": {"method": "The volume that VASP's r²SCAN+rVV10 gave after the learned potential's quench.", "known_error": "It was 4% from the measured density (root mean square) in 45 oxide glasses and dense films.", "g_per_cm3": 8.04}, "thermal_conductivity": {"method": "Calculated by the harmonic theory of Allen and Feldman, in r²SCAN+rVV10 without spin, by our plane-wave PAW DFT code. That relaxed the cell's atoms again at its volume, to 0.003 eV/Å, and found its force constants by perturbation theory, at 500 eV and Γ. They were interpolated to 4×4×4 wavevectors, with the long-ranged forces of the Born charges. A mode's diffusivity sums its couplings to the others by the heat flux, and we gave that sum's delta function a Gaussian's standard deviation of 1 meV, which is four spacings of the lower half of the modes. The modes have Bose–Einstein statistics, and the structure is frozen at every temperature. Anharmonicity, the long free paths of sound waves, any electrons' heat and a film's interfaces are left out.", "known_error": "It usually reads low, and it failed its check on films. For about 55 bulk oxide glasses at room temperature, it gave a median 0.8 of the measured value, and 0.65 to 1.1 for eight in ten. About a quarter of those were measured as diffusivities, which we multiplied by our own heat capacities. For 19 oxide and nitride films the median was 0.8 too, but that range was 0.5 to 1.6, and it predicted the changes between one laboratory's films no better than assuming none. In–Zn and In–Ga–Zn oxides read 0.45 to 0.75, and no oxide of Hf or Zr could be checked. Other temperatures are nearly unchecked, and the cold values can be much lower still, as Si₃N₄'s was at 100 K.", "cautions": ["Some of these results are doubtful; see the notes after them."], "at_300_k_w_per_m_k": 0.758, "along_x_y_and_z_at_300_k_w_per_m_k": [0.766, 0.741, 0.765], "by_temperature_w_per_m_k": {"100 K": 0.401, "150 K": 0.536, "200 K": 0.636, "250 K": 0.707, "300 K": 0.758, "400 K": 0.82, "500 K": 0.855, "600 K": 0.875}, "notes_on_the_results": {"cautions": ["In this cell, some interpolated modes away from Γ are imaginary, and are left out."]}}, "dielectric_response": {"method": "Perturbation theory in r²SCAN+rVV10 by our DFT code, on a shifted 2×2×2 mesh, with the ions' part from the harmonic modes at Γ. One soft mode can dominate that part in a cell.", "known_error": "These weren't themselves checked against measurements. In 356 oxide cells both constants were a median 2% above those of a method in VASP, whose static constant erred by about 25% against measured oxides. That one was 1.6 to 1.8 times too high for five of nine films with much La or Zr, and only 0.4 to 0.6 of the four highest measured constants, those of Nb₂O₅, SrTa₂O₆, LaLuO₃ and a bismuth borate.", "electronic_dielectric_constant": 4.15, "static_dielectric_constant": 19.8, "mean_born_charges_e": {"Hf": 4.87, "La": 4.25, "O": -2.49, "Ta": 5.04}}, "run_times": ["r²SCAN+rVV10 relaxation, perturbation theory with a field and Allen–Feldman sums in our DFT code (98 atoms): 753 s on 16 vCPUs (AMD EPYC)."]}